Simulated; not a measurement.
{"formula": "Cs2SnTeS2", "space_group": "C2/m", "property": "refractive index and optical absorption", "method": {"name": "r²SCAN+rVV10 by independent particles, moved to HSE06's gap, without excitons, local fields, phonons or spin–orbit coupling", "program": "dft", "known_error": "In our tests on 54 crystals with direct gaps over 1.2 eV, it missed the refractive index measured below the gap by 3% on average, while Abbe numbers were about a quarter too high, and absorption near the edge was often only half the measured."}, "notes": ["If p, d or f levels of Te form a band edge, spin–orbit coupling mixes them, which can brighten a weak or forbidden transition, though not one that parity forbids, and can shrink the spread between polarisations.", "The onsets share the error of HSE06's gap. In our tests on 150 semiconductors to which it gave 1 to 4 eV, HSE06 missed the measured gap by 0.3 eV on average, and was up to about 1 eV too narrow in ionic ones.", "Coordinates of k are in the reciprocal axes of the conventional cell.", "The remaining notes are on the crystal's structure and ground state.", "The gap in r²SCAN+rVV10 is typically 20 to 30% too narrow, by our tests."], "caution": "Some of these results are doubtful; see the notes after them.", "structure": {"cell": {"a": 14.466, "b": 7.48, "c": 10.585, "beta": 125.39}, "sites": [["Cs", "4i", 0.0715, 0, 0.3569], ["Cs", "4i", 0.2701, 0, 0.1439], ["Sn", "4i", 0.3818, 0, 0.813], ["Te", "4i", 0.4013, 0, 0.5763], ["S", "4g", 0, 0.2567, 0], ["S", "4i", 0.2033, 0, 0.7684]], "relaxed_in": "r²SCAN+rVV10", "starting_structure": "a calculated one from the Open Quantum Materials Database"}, "values": {"refractive_index_at_long_wavelengths": 2.1, "electronic_permittivity": 4.4, "refractive_index_at_589_nm": 2.23, "refractive_index_at_589_nm_by_polarisation": {"along b": 2.04, "at 51° from a": 2.18, "at 16° from c": 2.45}, "birefringence_at_long_wavelengths": 0.288, "birefringence_at_589_nm": 0.412, "abbe_number": null, "onset_of_direct_absorption_at_1_per_μm_eV": 2.85, "onset_above_band_gap_eV": 0.33, "onset_of_direct_absorption_at_10_per_μm_eV": 3.12, "direct_absorption_at_589_nm_per_μm": 0, "efficiency_of_an_ideal_solar_cell_0.5_μm_thick_by_direct_absorption_percent": 5.8}, "ground_state": {"method": "r²SCAN+rVV10", "program": "dft", "energy_above_hull_meV_per_atom": 0, "magnetic_order": "none"}, "notes_on_the_results": {"notes": ["Every transition is moved up by 0.55 eV, which makes the least direct gap 2.71 eV, as in HSE06. The band gap in HSE06 is 2.52 eV, and without phonons nothing is absorbed between the two.", "The transition across r²SCAN+rVV10's least direct gap, at a point near k = (0.66, 0, 0.08), is forbidden or nearly so: its Kane energy 2|p|²/m is under 0.01 eV. The first transition at that point whose mean Kane energy is 1 eV or more lies 1.13 eV higher.", "Some polarisation reaches 1 per μm at 2.82 eV, and at 3.03 eV all of them do, a spread of 0.21 eV. The first polarisation lies at 5° from a and the last at 48° from c, 72° apart.", "Up to 10 eV, the mean ε₂, smoothed by 0.1 eV, has peaks of 3.6 at 3.9 eV, 5.0 at 5.2 eV, 6.7 at 6.6 eV and 7.0 at 7.2 eV.", "The mean index rises by 0.1357 from 656 to 486 nm, for an Abbe number of 9.1, which doesn't count, since the crystal absorbs at or near those wavelengths.", "Sunlight (AM1.5G) offers 5.9 mA/cm² above the band gap of 2.52 eV, of which a film 500 nm thick on a mirror, with no reflection at its front, absorbs 2.9 by direct transitions. With only the radiative loss of a perfect absorber with that gap, a film's efficiency would be 5.8%.", "Spin–orbit coupling, which is left out, narrows the least direct gap by 0.11 eV, and may move the onsets by as much."]}, "run_times": {"this_property": ["HSE06 single point with band energies (12 atoms, 3×3×3 k-mesh, bands at 7 k-points): 42 s on 16 vCPUs (Intel Xeon).", "r²SCAN+rVV10 single point with independent-particle optics (12 atoms, 45 k-points, 139 bands, k·p interpolation between the k-points): 2.2 min on 4 vCPUs (Intel Xeon).", "r²SCAN+rVV10 single point with independent-particle optics (12 atoms, 45 k-points, 1 k-point for the optics, 26 empty bands): 2.0 min on 4 vCPUs (Intel Xeon).", "Together these used 28 vCPU-minutes."]}}